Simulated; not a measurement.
{"formula": "Ba2NiUO6", "space_group": "Fm-3m", "property": "magnetic ordering temperature, exchange couplings and magnons", "method": {"name": "r²SCAN+U (U = 2.4 eV on Ni and 1 eV on uranium) fit to collinear orders' energies, with a classical Monte Carlo", "program": "The DFT code and UppASD 6.0.2", "known_error": "On oxides and fluorides with a U it was mostly too low, and came within a quarter of the measured ordering temperature for 7 of 9 in our first test but only 1 of 11 in a second, where it gave 0.1 to 2 times the measured one, and it was far too high for a ferromagnetic iodide."}, "notes": ["These values belong to the calculated collinear order, which may well not be the real one, and another order would have others.", "The couplings are from the energies of collinear orders, with the relaxed crystal held. 10 runs were made, in cells of up to 40 atoms. The k-meshes have 16 to 36 points.", "The model leaves out anisotropy, which can hold a collinear order against a small gain.", "The Curie–Weiss temperature is much rougher than an ordering temperature, and can have the wrong sign where couplings compete.", "A coupling's neighbours are the number of such pairs that an atom of its first site has, on average.", "With the same couplings, quantum spins S would have mean-field and Curie–Weiss temperatures (S + 1)/S times as large as these classical ones.", "With a U the couplings and magnons may still be too strong. Classical spins order too low, which can hide that in the temperature.", "The values leave out spin–orbit coupling.", "The remaining notes are on the crystal's structure and ground state.", "In our tests on oxides of divalent Mn or Ni, the gap in r²SCAN with a U was mostly too narrow, by up to 1.8 eV.", "With spin–orbit coupling a gap in r²SCAN+U is usually too narrow, so it needn't be nearer the real one than the gap without.", "r²SCAN+U can choose the wrong magnetic order, or give one to a crystal that really has none."], "caution": "Some of these results are doubtful; see the notes after them.", "values": {"curie_temperature_K": null, "mean_field_temperature_K": null, "curie_weiss_temperature_K": 29, "model_keeps_the_order": false, "magnon_bandwidth_meV": null, "mean_spins_with_what_they_induce_μB": {"Ni": 2.0}, "chief_couplings": [{"pair": "Ni–Ni", "distance_Å": 5.91, "neighbours": 12, "J_meV": -0.02}, {"pair": "Ni–Ni", "distance_Å": 8.35, "neighbours": 6, "J_meV": 1.32}]}, "structure": {"cell": {"a": 8.353}, "sites": [["Ba", "8c", 0.25, 0.25, 0.25], ["Ni", "4a", 0, 0, 0], ["U", "4b", 0.5, 0.5, 0.5], ["O", "24e", 0.2508, 0, 0]], "relaxed_in": "r²SCAN+U (U = 2.4 eV on Ni and 1 eV on uranium)", "starting_structure": "a calculated one from the Materials Project"}, "measured": ["The measured magnetic order of its Ni atoms is ferromagnetic, by magnetic susceptibility and specific heat, on a polycrystal, at low temperature (Hinatsu and Doi, Journal of Solid State Chemistry, 2006).", "The measured Curie temperature of its Ni atoms is 25 K, by magnetic susceptibility and specific heat, on a polycrystal (Hinatsu and Doi, Journal of Solid State Chemistry, 2006).", "A real order can be non-collinear, or repeat over a longer distance than any of the few arrangements that are calculated."], "ground_state": {"method": "r²SCAN+U", "program": "dft", "energy_above_hull_meV_per_atom": 0, "magnetic_order": "ferromagnetic", "kind_of_order_is_decided_in_this_method": false}, "notes_on_the_results": {"notes": ["They are fitted to E = −Σ J e·e over pairs of unit vectors, so a positive J favours parallel spins. There are 2 couplings, out to 8.4 Å, which take in those of longer bonds. The fit misses the energies by 0.01 meV per spin, where those energies span 7.9 meV per spin. One of the orders lies 0.17 meV per spin below the calculated order.", "All of one atom's couplings add up to: Ni +7.62 meV.", "Cooled in UppASD, the model ends in a spiral or canted state, 0.18 meV per spin below this order. That gain is 4.5% of the cooled state's energy. In that state the Ni–Ni pairs at 5.91 Å that are parallel in this order have a mean cosine of −0.33.", "In a classical Monte Carlo (UppASD) the cooled state orders at 23 K, against 31 K in mean field. Since that state isn't the collinear order that was calculated, neither of its temperatures is given as a value. The order's stiffness depends on distant couplings, which stand in for all longer ones, so the Monte Carlo's figure is rough.", "The remaining notes are on the crystal's structure and ground state.", "The magnetic order is undecided, since the lowest states are too close to rank with confidence."]}, "run_times": {"this_property": ["r²SCAN+U single point, 6 runs (spin-polarised): from 28 s (20 atoms, 36 k-points) to 2.5 min (40 atoms, 16 k-points) on 4 vCPUs (AMD EPYC), summing to 5.9 min.", "r²SCAN+U single point, 4 runs (40 atoms, 16 k-points, spin-polarised): 31 to 43 s each on 16 vCPUs (AMD EPYC), summing to 2.5 min.", "UppASD, classical Heisenberg Monte Carlo temperature scan with the model's ground state (1 spin and 9 couplings per cell, supercells of some thousands of spins): 22 s on 16 vCPUs (Intel Xeon).", "Together these used 70 vCPU-minutes."]}}